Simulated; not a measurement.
{"formula": "Sr2Ca6IrPd", "space_group": "Fm-3m", "property": "Mössbauer parameters", "of": {"nucleus": "193Ir"}, "method": {"name": "r²SCAN", "program": "dft", "known_error": "These runs use the DFT code's usual PAW data, as the ground state did."}, "notes": ["The parameters are for atoms at rest. Velocities are for the γ ray of 73 keV.", "The hyperfine field rests on the calculated magnetic order, leaves out its orbital and dipolar parts, which can be as large, and isn't given as a value. It has hardly been tested at this nucleus, and may be several times off.", "The isomer shift is against Ir metal, from the density at the nucleus by a straight line that is fitted to the measured shifts of 7 sites. So few sites make the known error itself unsure, and five of them are complex ions, which we calculated in salts of our own choice.", "The values leave out spin–orbit coupling.", "The remaining notes are on the crystal's structure and ground state.", "r²SCAN can give a metal moments that are too large, or that the real one lacks, and can choose the wrong order."], "values": {"sites": {"Ir": {"isomer_shift_mm_per_s": 2.57, "quadrupole_splitting_mm_per_s": 0, "contact_hyperfine_field_T": null}}}, "structure": {"cell": {"a": 11.403}, "sites": [["Sr", "8c", 0.25, 0.25, 0.25], ["Ca", "24e", 0.2452, 0, 0], ["Ir", "4a", 0, 0, 0], ["Pd", "4b", 0.5, 0.5, 0.5]], "relaxed_in": "r²SCAN", "starting_structure": "a calculated one from the Alexandria database"}, "ground_state": {"method": "r²SCAN", "program": "dft", "energy_above_hull_meV_per_atom": null, "magnetic_order": "ferromagnetic"}, "notes_on_the_results": {"notes": ["At Ir the calculation gives a contact hyperfine field of +100.7 T, counted as positive along the crystal's net spin moment.", "The remaining notes are on the crystal's structure and ground state.", "We don't give the energy above the hull, which is in doubt."]}, "run_times": {"this_property": ["r²SCAN single point with electric field gradients (10 atoms, 10×10×10 k-mesh, spin-polarised): 7.1 min on 4 vCPUs (Intel Xeon).", "r²SCAN single point with electric field gradients on a coarser k-mesh as a check (10 atoms, 8×8×8 k-mesh, spin-polarised): 2.0 min on 4 vCPUs (Intel Xeon).", "Together these used 37 vCPU-minutes."]}}